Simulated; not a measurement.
{"formula": "Y3Ni2Cu9", "space_group": "Immm", "property": "relaxed structure and formation energy", "method": {"name": "r²SCAN", "program": "dft", "known_error": "On alloys and other crystals with few anions or none in our tests, it missed measured formation enthalpies by 0.05 eV per atom and volumes by 1.5% on average. Its competing phases and elements may have used any of our builds. Put on one zero, their energies agreed within 0.13 meV per atom in nine of ten, but about one magnetic run in fifty ended in another state."}, "notes": ["A learned potential took the relaxation's first steps, and DFT finished it. No distortion of lower symmetry was looked for, except any that an order of spins or orbitals brings, so the crystal may be unstable against one.", "The hull is built from a list of measured and predicted phases of these elements, in the same method. Most of those were relaxed by a learned potential and then loosely by DFT, which in a few left the potential's cell as it was.", "In our tests the cohesive energies of 22 transition metals missed by 0.4 eV per atom on average, and a compound carries its elements' errors in proportion.", "The states at the Fermi level are averaged over about 0.1 eV.", "A label such as Y1 counts that element's sites, in the structure's order.", "The formation energy is relative to hcp Y (ferromagnetic in r²SCAN, unlike the real metal; the moments lower that metal by about 40 meV per Y atom), ferromagnetic fcc Ni and fcc Cu.", "Our list of phases has no other structure of this formula, so none was compared."], "structure": {"cell": {"a": 4.076, "b": 8.743, "c": 11.908}, "sites": [["Y", "2a", 0, 0, 0], ["Y", "4i", 0, 0, 0.3091], ["Ni", "4h", 0, 0.1953, 0.5], ["Cu", "2d", 0.5, 0, 0.5], ["Cu", "8l", 0, 0.2776, 0.1179], ["Cu", "8l", 0, 0.3542, 0.3276]], "relaxed_in": "r²SCAN", "before_relaxation": {"source": "a calculated one from the Alexandria database", "space_group": "Immm", "cell": {"a": 4.151, "b": 8.823, "c": 11.935}, "sites": [["Y", "2a", 0, 0, 0], ["Y", "4i", 0, 0, 0.3078], ["Ni", "4h", 0, 0.1905, 0.5], ["Cu", "2d", 0.5, 0, 0.5], ["Cu", "8l", 0, 0.2772, 0.1194], ["Cu", "8l", 0, 0.356, 0.3297]]}}, "values": {"formation_energy_eV_per_atom": -0.193, "energy_above_hull_meV_per_atom": 44, "cohesive_energy_eV_per_atom": 4.24, "band_gap_eV": 0.0, "states_at_fermi_level_per_eV_per_atom": 0.46, "unenhanced_sommerfeld_coefficient_mJ_per_K2_per_mol_of_atoms": 1.07, "density_g_per_cm3": 7.48, "volume_Å3_per_atom": 15.16, "magnetic_order": "none", "dimensions_of_bonding": 3, "is_polar": false, "nearest_neighbours_Å": {"Cu–Cu": 2.4, "Ni–Cu": 2.48, "Y–Cu": 2.8, "Y–Ni": 2.84}, "neighbours": {"Y1": "12 Cu (4 at 2.80 and 8 at 3.16 Å), 4 Ni at 3.35 Å and 2 Y at 3.68 Å", "Y2": "2 Ni at 2.84 Å, 14 Cu at 2.90 to 3.33 Å and 1 Y at 3.68 Å", "Ni": "8 Cu (2 at 2.48, 4 at 2.49 and 2 at 2.66 Å) and 2 Y at 2.84 Å", "Cu1": "4 Cu at 2.40 Å, 4 Ni at 2.66 Å and 4 Y at 3.05 Å", "Cu2": "5 Cu at 2.40 to 2.81 Å, 2 Ni at 2.49 Å and 4 Y (1 at 2.80, 2 at 2.95 and 1 at 3.33 Å)", "Cu3": "4 Cu (2 at 2.43, 1 at 2.55 and 1 at 2.59 Å), 1 Ni at 2.48 Å and 5 Y (2 at 2.90, 1 at 3.10 and 2 at 3.16 Å)"}, "shortest_distances_of_other_pairs_Å": {"Ni–Ni": 3.41}, "lowest_mixture_of_other_formulas": [{"formula": "YCu5", "space_group": "P6/mmm", "share_of_atoms": 0.592, "formation_energy_eV_per_atom": -0.194, "structure_is_from": "the Materials Project"}, {"formula": "Y3Ni7Cu2", "space_group": "R-3m", "share_of_atoms": 0.245, "formation_energy_eV_per_atom": -0.337, "structure_is_from": "Alexandria"}, {"formula": "YCu2", "space_group": "Imma", "share_of_atoms": 0.163, "formation_energy_eV_per_atom": -0.244, "structure_is_from": "the Materials Project"}], "energy_above_that_mixture_meV_per_atom": 44}, "notes_on_the_results": {"notes": ["The relaxed crystal is itself among the listed phases, one from Alexandria.", "No lower state came from starting with parallel or opposed spins."]}, "run_times": {"relaxation_and_ground_state": ["The learned potential PET-OMat, first guess at the structure, which DFT may not use (14 atoms): 8 s on 4 vCPUs (Intel Xeon).", "r²SCAN single point, 7 runs (14 atoms): from 13 s (48 k-points, spin-polarised) to 55 s (144 k-points, spin-polarised, light settings) on 4 vCPUs, summing to 2.9 min.", "r²SCAN single point, 5 runs: from 19 s (14 atoms, 432 k-points) to 2.1 min (28 atoms, 96 k-points, spin-polarised, light settings) on 16 vCPUs, summing to 3.8 min.", "r²SCAN relaxation (14 atoms, 288 k-points, 6 steps): 12 s on 16 vCPUs (AMD EPYC).", "r²SCAN single point with band energies (14 atoms, 288 k-points, bands at 193 k-points): 32 s on 16 vCPUs (Intel Xeon).", "Together these used 85 vCPU-minutes."]}}